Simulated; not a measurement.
{"formula": "Y5Pt2", "space_group": "C2/c", "property": "orbital make-up of the electronic states", "method": {"name": "r²SCAN, with Löwdin's projections of the states", "program": "our DFT code", "known_error": "In our tests on 61 crystals, our DFT code and VASP agreed within 0.05 eV on a centre and 1 point on a share nine times in ten, but another choice of orbitals often changes a share by 10 to 60% of itself, and typically moves a centre by 0.1 eV, or by 0.3 for an early metal's d and 0.7 for a metal's p."}, "notes": ["Our DFT code projects the states on free atoms' orbitals, made orthogonal by Löwdin's method, and our own script averages over energy, so counts and shares are approximate.", "A shell's centre is the mean energy of the middle 80% of its filled states, over all its element's atoms, and its marks are the means around their 10% and 90% points. Its count includes its share of the bonds, so a formally empty shell has one too.", "Energies are from the Fermi level, and states are counted down to −12 eV, or −17 for Y 4d. A shell may have gaps between its marks, so its centre is a mean and needn't be a level. Weight in a distant band can pull a mark far out, and the centre too.", "Densities of states are of both spins, and are converged to about 5%, except beside narrow peaks and in dips. Those at the Fermi level are averaged over about 0.1 eV, so beside a steep edge they take in its tail.", "The rest of the states lies in shells that aren't named, such as most elements' outer s, or in no orbital, as between the atoms. Most metals' empty p shells aren't projected on, so their neighbours' counts and shares take in part of that weight.", "The d shell of Y is wide enough to take in part of the neighbours' states, so its weight in the filled states and at the Fermi level can be too high.", "These states are calculated without spin–orbit coupling, which would split Pt 5d."], "values": {"filled_shells": {"Y 4d": {"electrons_per_atom": 2.0, "centre_eV": -1.73, "lower_mark_eV": -4.2, "upper_mark_eV": -0.2}, "Pt 5d": {"electrons_per_atom": 8.9, "centre_eV": -3.77, "lower_mark_eV": -4.1, "upper_mark_eV": -3.4}}, "states_at_the_fermi_level_per_eV_per_atom": 1.08, "mean_states_per_eV_per_atom_in_ranges_from_the_fermi_level": {"−1.5 to 0 eV": 0.69, "−0.3 to 0 eV": 1.2, "0 to 0.3 eV": 1.14, "0 to 1.5 eV": 1.03}, "shares_at_the_fermi_level_percent": {"Y 4d": 77, "Pt 5d": 4, "the rest": 20}, "states_at_the_fermi_level_per_eV_per_atom_of_its_element": {"Y 4d": 1.16, "Pt 5d": 0.14}}, "structure": {"cell": {"a": 16.56, "b": 6.583, "c": 7.059, "beta": 96.65}, "sites": [["Y", "4e", 0, 0.0634, 0.25], ["Y", "8f", 0.0948, 0.3887, 0.9228], ["Y", "8f", 0.2185, 0.0643, 0.314], ["Pt", "8f", 0.1115, 0.209, 0.5712]], "relaxed_in": "r²SCAN", "starting_structure": "a calculated one from the Alexandria database"}, "ground_state": {"method": "r²SCAN", "program": "our DFT code", "energy_above_hull_meV_per_atom": 3, "magnetic_order": "none"}, "notes_on_the_results": {"notes": ["Within 1.5 eV of the Fermi level the density of states, per eV and atom and averaged over about 0.1 eV, is highest (1.49) at +1.45 eV. Within 1.5 eV of the Fermi level it is lowest (0.35) at −1.20 eV."]}, "run_times": {"this_property": ["Our DFT code, r²SCAN single point with density of states (14 atoms, 180 k-points, 1,210-point k-mesh for the density of states): 93 s on 16 vCPUs (AMD EPYC)."]}}